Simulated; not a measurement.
{"formula": "Nb5In2Ga", "space_group": "I4/mcm", "property": "relaxed structure and formation energy", "method": {"name": "r²SCAN", "program": "dft", "known_error": "On alloys and other crystals with few anions or none in our tests, it missed measured formation enthalpies by 0.05 eV per atom and volumes by 1.5% on average. Its competing phases and elements may have used any of our builds. Put on one zero, their energies agreed within 0.13 meV per atom in nine of ten, but about one magnetic run in fifty ended in another state."}, "notes": ["A learned potential took the relaxation's first steps, and DFT finished it. No distortion of lower symmetry was looked for, except any that an order of spins or orbitals brings, so the crystal may be unstable against one.", "The hull is built from a list of measured and predicted phases of these elements, in the same method. Most of those were relaxed by a learned potential and then loosely by DFT, which in a few left the potential's cell as it was.", "In our tests the cohesive energies of 22 transition metals missed by 0.4 eV per atom on average, and a compound carries its elements' errors in proportion.", "The states at the Fermi level are averaged over about 0.1 eV.", "A label such as Nb1 counts that element's sites, in the structure's order.", "The formation energy is relative to bcc Nb, tetragonal In and α-Ga.", "Our list of phases has no other structure of this formula, so none was compared."], "values": {"formation_energy_eV_per_atom": -0.175, "energy_above_hull_meV_per_atom": 33, "cohesive_energy_eV_per_atom": 5.15, "band_gap_eV": 0.0, "states_at_fermi_level_per_eV_per_atom": 0.53, "unenhanced_sommerfeld_coefficient_mJ_per_K2_per_mol_of_atoms": 1.26, "density_g_per_cm3": 8.62, "volume_Å3_per_atom": 18.4, "magnetic_order": "none", "dimensions_of_bonding": 3, "is_polar": false, "nearest_neighbours_Å": {"Ga–Ga": 2.53, "Nb–Nb": 2.53, "Nb–Ga": 2.74, "Nb–In": 2.86}, "neighbours": {"Nb1": "10 Nb (2 at 2.53 and 8 at 3.41 Å, the nearest two 180° apart) and 4 In at 2.88 Å", "Nb2": "2 Ga at 2.74 Å, 4 In (2 at 2.86 and 2 at 3.03 Å) and 9 Nb (2 at 2.94 and 7 at 3.30 to 3.43 Å)", "In": "10 Nb (4 at 2.86, 2 at 2.88 and 4 at 3.03 Å)", "Ga": "2 Ga at 2.53 Å and 8 Nb at 2.74 Å"}, "shortest_distances_of_other_pairs_Å": {"In–In": 3.52}, "lowest_mixture_of_other_formulas": [{"formula": "Nb3In", "space_group": "P4/mmm", "share_of_atoms": 0.519, "formation_energy_eV_per_atom": -0.085, "structure_is_from": "Alexandria"}, {"formula": "Nb3Ga2", "space_group": "P4/mbm", "share_of_atoms": 0.312, "formation_energy_eV_per_atom": -0.449, "structure_is_from": "the Materials Project"}, {"formula": "Nb2In5", "space_group": "P4/mbm", "share_of_atoms": 0.168, "formation_energy_eV_per_atom": -0.135, "structure_is_by_analogy": true}], "energy_above_that_mixture_meV_per_atom": 33}, "structure": {"cell": {"a": 10.783, "c": 5.065}, "sites": [["Nb", "4b", 0, 0.5, 0.25], ["Nb", "16k", 0.0693, 0.2143, 0], ["In", "8h", 0.1697, 0.6697, 0], ["Ga", "4a", 0, 0, 0.25]], "relaxed_in": "r²SCAN", "before_relaxation": {"source": "a calculated one from the Open Quantum Materials Database", "space_group": "I4/mcm", "cell": {"a": 10.802, "c": 5.11}, "sites": [["Nb", "4b", 0, 0.5, 0.25], ["Nb", "16k", 0.0696, 0.2152, 0], ["In", "8h", 0.1697, 0.6697, 0], ["Ga", "4a", 0, 0, 0.25]]}}, "notes_on_the_results": {"notes": ["No lower state came from starting with parallel spins."]}, "run_times": {"relaxation_and_ground_state": ["The learned potential PET-MAD, first guess at the structure, which DFT may not use (16 atoms): 5 s on 4 vCPUs (AMD EPYC).", "r²SCAN single point, 3 runs (16 atoms): from 28 s (160 k-points, light settings) to 34 s (45 k-points, spin-polarised) on 4 vCPUs (Intel Xeon), summing to 94 s.", "r²SCAN single point, 2 runs (16 atoms, 160 k-points, spin-polarised, light settings): 7 to 15 s each on 16 vCPUs.", "r²SCAN relaxation (16 atoms, 160 k-points, 5 steps): 19 s on 16 vCPUs (Intel Xeon).", "r²SCAN single point with band energies (16 atoms, 160 k-points, bands at 82 k-points): 17 s on 16 vCPUs (Intel Xeon).", "Together these used 22 vCPU-minutes."]}}